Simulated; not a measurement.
{"formula": "CeUO5", "space_group": "C2/c", "property": "spin–orbit splittings at the band edges", "method": {"name": "r²SCAN with spin–orbit coupling", "program": "dft", "known_error": "In our tests on 11 semiconductors with no atom heavier than tellurium, r²SCAN's split-off energies were typically 5% under the measured ones (in Carrier and Wei, arXiv:cond-mat/0403409), while its gaps are usually too narrow, and its spin splittings have had only one test against measurement (Sakano et al., arXiv:1205.3005)."}, "notes": ["The bands, and so the gap, were made self-consistent with spin–orbit coupling, with no atom moved.", "The crystal has an inversion, which with time reversal keeps every level twofold, so no band's spins are split.", "Coordinates of k are in the reciprocal axes of the conventional cell.", "The remaining notes are on the crystal's structure and ground state.", "Where empty 5f levels set the gap, that in r²SCAN can be far narrower than a hybrid functional's, and we haven't tested it against measurement.", "With spin–orbit coupling a gap in r²SCAN is usually too narrow, so it needn't be nearer the real one than the gap without."], "values": {"r²SCAN_gap_without_the_coupling_eV": 1.77, "r²SCAN_gap_with_the_coupling_eV": 1.42, "valence_top_at": "Γ", "conduction_bottom_at": "zone-boundary point k = (0.5, 0.5, 0)", "valence_spin_splitting_meV": 0, "valence_spin_splitting_coefficient_α_eV_Å": 0, "conduction_spin_splitting_meV": 0, "conduction_spin_splitting_coefficient_α_eV_Å": 0}, "structure": {"cell": {"a": 9.242, "b": 6.705, "c": 8.06, "beta": 115.82}, "sites": [["Ce", "4e", 0, 0.4642, 0.25], ["U", "4a", 0, 0, 0], ["O", "4e", 0, 0.1136, 0.25], ["O", "8f", 0.0091, 0.3015, 0.9612], ["O", "8f", 0.2402, 0.0187, 0.6249]], "relaxed_in": "r²SCAN", "starting_structure": "a calculated one, made by putting other elements into a structure from the Materials Project or the Crystallography Open Database and relaxing it with the learned potential PET-OMat"}, "ground_state": {"method": "r²SCAN", "program": "dft", "energy_above_hull_meV_per_atom": 47, "magnetic_order": "none"}, "notes_on_the_results": {"notes": ["Without the coupling, the conduction edge at the zone-boundary point k = (0.5, 0.5, 0) has three levels within 26 meV. With it, the second pair of levels there lies 96 meV higher than the first, and the third 125 meV higher. The closest fit to one threefold level has a split-off energy of 109 meV. That doesn't count as a value, since they may be unrelated f levels of Ce or U.", "Without the coupling, the valence edge isn't a threefold level that lies clear of the other bands, so it gets no split-off energy."]}, "run_times": {"this_property": ["r²SCAN+SOC single point with band energies (14 atoms, 48 k-points, with a search for the band edges over many further k-points): 17 s on 16 vCPUs (Intel Xeon)."]}}